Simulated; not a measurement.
{"formula": "Fe2B2O5", "space_group": "P-1", "property": "relaxed structure and formation energy", "method": {"name": "r²SCAN+U (U = 2.5 eV on Fe)", "program": "dft", "known_error": "On oxides and halides with a U in our tests, it missed measured formation enthalpies by 0.03 eV per atom and volumes by 1% on average. Its competing phases and elements may have used any of our builds. Put on one zero, their energies agreed within 0.13 meV per atom in nine of ten, but about one magnetic run in fifty ended in another state."}, "notes": ["A learned potential took the relaxation's first steps, and DFT finished it. No distortion of lower symmetry was looked for, except any that an order of spins or orbitals brings, so the crystal may be unstable against one.", "The hull is built from a list of measured and predicted phases of these elements, in the same method. Most of those were relaxed by a learned potential and then loosely by DFT, which in a few left the potential's cell as it was.", "The energies of the metals with a U, and of O₂, F₂ and Cl₂, each have a shift that is fitted to measured formation enthalpies.", "A label such as Fe1 counts that element's sites, in the structure's order.", "The formation energy is relative to Fe's fitted energy, α-rhombohedral B and O₂'s fitted energy.", "Our list of phases has no other structure of this formula, so none was compared.", "Its gap is called direct or indirect in the zone of the magnetic cell, which is twice as large as the crystal's primitive cell and folds its bands.", "In our tests on oxides, the gap in r²SCAN with a U missed measured ones by 0.5 eV on average, and was about as often too wide as too narrow.", "r²SCAN+U can choose the wrong magnetic order, or give one to a crystal that really has none."], "caution": "Some of these results are doubtful; see the notes after them.", "values": {"formation_energy_eV_per_atom": -2.164, "energy_above_hull_meV_per_atom": 8, "band_gap_eV": 2.87, "gap_is_direct": false, "least_direct_gap_eV": 3.0, "density_g_per_cm3": 3.88, "volume_Å3_per_atom": 10.13, "magnetic_order": "antiferromagnetic", "kind_of_order_is_decided_in_this_method": true, "net_moment_μB_per_formula_unit": 0.0, "dimensions_of_bonding": 3, "is_polar": false, "nearest_neighbours_Å": {"B–O": 1.34, "Fe–O": 2.01}, "neighbours": {"Fe1 and Fe2": "6 O at 2.01 to 2.38 Å", "B1 and B2": "3 O at 1.34 to 1.42 Å", "O1": "1 B at 1.35 Å and 3 Fe (1 at 2.01, 1 at 2.34 and 1 at 2.38 Å)", "O2": "1 B at 1.34 Å and 2 Fe at 2.04 and 2.07 Å", "O3 and O4": "1 B at 1.36 Å and 3 Fe at 2.08 to 2.22 Å", "O5": "2 B at 1.42 Å (136° apart) and 1 Fe at 2.15 Å"}, "shortest_distances_of_other_pairs_Å": {"Fe–Fe": 3.23}, "lowest_mixture_of_other_formulas": [{"formula": "Fe4B6O13", "space_group": "I-42m", "share_of_atoms": 0.752, "formation_energy_eV_per_atom": -2.291, "structure_is_by_analogy": true}, {"formula": "Fe3O2(BO3)", "space_group": "Pbam", "share_of_atoms": 0.235, "formation_energy_eV_per_atom": -1.913, "structure_is_from": "the Materials Project"}, {"formula": "Fe", "share_of_atoms": 0.013}], "energy_above_that_mixture_meV_per_atom": 8}, "measured": ["Measured: band gap 3.6 eV (absorption edge from diffuse reflectance)."], "structure": {"cell": {"a": 3.265, "b": 6.134, "c": 9.395, "alpha": 104.11, "beta": 90.67, "gamma": 91.83}, "sites": [["Fe", "2i", 0.2373, 0.3636, 0.101], ["Fe", "2i", 0.2652, 0.7908, 0.6373], ["B", "2i", 0.3038, 0.3204, 0.6454], ["B", "2i", 0.3349, 0.8748, 0.1692], ["O", "2i", 0.2139, 0.0866, 0.1792], ["O", "2i", 0.2355, 0.2728, 0.4994], ["O", "2i", 0.2556, 0.5255, 0.7387], ["O", "2i", 0.262, 0.6904, 0.0571], ["O", "2i", 0.4408, 0.1419, 0.7032]], "relaxed_in": "r²SCAN+U (U = 2.5 eV on Fe)", "before_relaxation": {"source": "a calculated one from the Materials Project", "space_group": "P-1", "cell": {"a": 3.212, "b": 6.18, "c": 9.302, "alpha": 104.31, "beta": 90.26, "gamma": 91.57}, "sites": [["Fe", "2i", 0.241, 0.363, 0.1009], ["Fe", "2i", 0.2489, 0.7955, 0.6412], ["B", "2i", 0.3022, 0.3229, 0.6447], ["B", "2i", 0.3427, 0.8731, 0.1682], ["O", "2i", 0.2337, 0.0867, 0.178], ["O", "2i", 0.2376, 0.2768, 0.4969], ["O", "2i", 0.2536, 0.527, 0.7396], ["O", "2i", 0.2562, 0.6892, 0.0566], ["O", "2i", 0.4327, 0.1441, 0.703]]}}, "notes_on_the_results": {"notes": ["Through its 6 O, Fe1 shares edges with 6 Fe, and corners with 6 B. Through its 6 O, Fe2 shares edges with 4 Fe and 1 B, and corners with 5 B. Through its 3 O, B1 shares corners with 6 Fe and 1 B (B–O–B 136°). Through its 3 O, B2 shares an edge with 1 Fe, and corners with 5 Fe and 1 B (B–O–B 136°).", "The relaxed crystal is itself among the listed phases, one from the Materials Project, and the Materials Project or the COD lists a sample in its space group.", "The lowest calculated mixture of competing phases rests on the fitted energy of Fe, with which that metal's compounds are usually off by 0.1 eV for each of its atoms, and seldom by over 0.3. Alloys and other metal-rich compounds of Fe are left out in r²SCAN+U, and one of them might lower the mixture.", "Occupations of the d shells' natural orbitals, out of 1 for each spin, with U = 2.5 eV on Fe: Fe1, majority 1.00 × 3, 0.99 × 2 and minority 0.99, 0.11, 0.07, 0.03 × 2; Fe2, majority 1.00 × 3, 0.99 × 2 and minority 0.99, 0.09, 0.08, 0.04, 0.03.", "The electrons with a U may settle in several states, and this is the lowest that a search found in this cell."]}, "run_times": {"relaxation_and_ground_state": ["The learned potential PET-OMat, first guess at the structure, which DFT may not use (18 atoms): 10 s on 4 vCPUs (AMD EPYC).", "r²SCAN+U single point, 5 runs: from 10 s (18 atoms, 48 k-points, light settings) to 39 s (18 atoms, 48 k-points, spin-polarised) on 4 vCPUs, summing to 1.7 min.", "r²SCAN+U single point, 42 runs (spin-polarised): from 6 s (18 atoms, 48 k-points, light settings) to 82 s (36 atoms, 120 k-points) on 16 vCPUs, summing to 10 min.", "r²SCAN+U search for the lowest filling of the orbitals, 2 runs (spin-polarised, light settings): 71 s (36 atoms, 12 k-points) and 3.7 min (18 atoms, 20 k-points) on 4 vCPUs (Intel Xeon 6975P-C).", "r²SCAN+U relaxation (18 atoms, 48 k-points, spin-polarised, 8 steps): 5 s on one H100 GPU.", "r²SCAN+U single point with band energies (36 atoms, 120 k-points, bands at 85 k-points, spin-polarised): 44 s on 16 vCPUs (AMD EPYC).", "r²SCAN+U single point with band energies (36 atoms, 120 k-points, bands at 38 k-points, spin-polarised): 4 s on one H100 GPU.", "Together these used 3.4 vCPU-hours and 10 s of an H100."]}}